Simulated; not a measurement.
{"formula": "Mg2Zn5Ga4", "space_group": "Immm", "property": "relaxed structure and formation energy", "method": {"name": "r²SCAN", "program": "dft", "known_error": "On alloys and other crystals with few anions or none in our tests, it missed measured formation enthalpies by 0.05 eV per atom and volumes by 1.5% on average. Its competing phases and elements may have used any of our builds. Put on one zero, their energies agreed within 0.13 meV per atom in nine of ten, but about one magnetic run in fifty ended in another state."}, "notes": ["A learned potential took the relaxation's first steps, and DFT finished it. No distortion of lower symmetry was looked for, except any that an order of spins or orbitals brings, so the crystal may be unstable against one.", "The hull is built from a list of measured and predicted phases of these elements, in the same method. Most of those were relaxed by a learned potential and then loosely by DFT, which in a few left the potential's cell as it was.", "The states at the Fermi level are averaged over about 0.1 eV.", "A label such as Zn1 counts that element's sites, in the structure's order.", "The formation energy is relative to hcp Mg, hcp Zn and α-Ga.", "Our list of phases has no other structure of this formula, so none was compared."], "caution": "Some of these results are doubtful; see the notes after them.", "values": {"formation_energy_eV_per_atom": -0.002, "energy_above_hull_meV_per_atom": 90, "cohesive_energy_eV_per_atom": 2.01, "band_gap_eV": 0.0, "states_at_fermi_level_per_eV_per_atom": 0.27, "unenhanced_sommerfeld_coefficient_mJ_per_K2_per_mol_of_atoms": 0.63, "density_g_per_cm3": 5.63, "volume_Å3_per_atom": 17.56, "magnetic_order": "none", "dimensions_of_bonding": 3, "is_polar": false, "nearest_neighbours_Å": {"Zn–Zn": 2.41, "Zn–Ga": 2.54, "Mg–Zn": 2.88}, "neighbours": {"Mg": "6 Zn (2 at 2.88 and 4 at 2.94 Å), 6 Ga (4 at 3.12 and 2 at 3.24 Å) and 1 Mg at 3.12 Å", "Zn1": "4 Ga at 2.54 Å and 4 Mg at 2.88 Å", "Zn2": "3 Zn (1 at 2.41, 1 at 2.43 and 1 at 2.66 Å), 4 Ga (2 at 2.66 and 2 at 2.72 Å) and 2 Mg at 2.94 Å", "Ga": "5 Zn (1 at 2.54, 2 at 2.66 and 2 at 2.72 Å), 2 Ga at 2.78 Å and 3 Mg (2 at 3.12 and 1 at 3.24 Å) [1 more Ga at 3.20 Å]"}, "lowest_mixture_of_other_formulas": [{"formula": "Mg2Zn11", "space_group": "Pm-3", "share_of_atoms": 0.537, "formation_energy_eV_per_atom": -0.084, "structure_is_from": "the Materials Project"}, {"formula": "Mg2Ga5", "space_group": "I4/mmm", "share_of_atoms": 0.347, "formation_energy_eV_per_atom": -0.137, "structure_is_from": "the Materials Project"}, {"formula": "Ga", "share_of_atoms": 0.116}], "energy_above_that_mixture_meV_per_atom": 90}, "structure": {"cell": {"a": 4.842, "b": 7.776, "c": 10.258}, "sites": [["Mg", "4g", 0, 0.2009, 0], ["Zn", "2b", 0, 0.5, 0.5], ["Zn", "8m", 0.2491, 0, 0.3704], ["Ga", "8l", 0, 0.294, 0.3081]], "relaxed_in": "r²SCAN", "before_relaxation": {"source": "a calculated one from the Alexandria database", "space_group": "Immm", "cell": {"a": 5.057, "b": 7.929, "c": 10.097}, "sites": [["Mg", "4g", 0, 0.1996, 0], ["Zn", "2b", 0, 0.5, 0.5], ["Zn", "8m", 0.2493, 0, 0.368], ["Ga", "8l", 0, 0.2877, 0.3093]]}}, "notes_on_the_results": {"notes": ["In a separate calculation of its elastic constants at 0 K, a strain lowered the structure's energy, so it came out mechanically unstable. These values are for it undistorted.", "No lower state came from starting with parallel spins.", "Its electrons could fill whole bands, but these overlap the next by at least 1.54 eV."]}, "run_times": {"relaxation_and_ground_state": ["The learned potential PET-MAD, first guess at the structure, which DFT may not use (11 atoms): 18 s on 4 vCPUs (AMD EPYC).", "r²SCAN single point, 4 runs (11 atoms): from 10 s (192 k-points, light settings) to 18 s (192 k-points, spin-polarised, light settings) on 4 vCPUs (AMD EPYC), summing to 59 s.", "r²SCAN single point (11 atoms, 540 k-points): 9 s on 16 vCPUs (AMD EPYC).", "r²SCAN relaxation, 2 runs (11 atoms): 8 s (192 k-points, 5 steps) and 15 s (540 k-points, 4 steps) on 16 vCPUs (AMD EPYC).", "r²SCAN single point with band energies (11 atoms, 256 k-points, bands at 228 k-points): 13 s on 16 vCPUs (AMD EPYC).", "Together these used 17 vCPU-minutes."]}}